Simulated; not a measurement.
{"film": "amorphous Ga–Sn–Zn oxide (Ga:Sn:Zn = 1:2:4)", "defect": "one added H", "series": "Added H atoms in amorphous Ga–Sn–Zn oxide (Ga:Sn:Zn = 1:2:4), from site to site", "method": "Plane-wave PAW DFT in our DFT code, at the one k-point (¼, ¼, ¼) and at the film's own fixed lattice. r²SCAN found the structures, with the middle of a smooth cutoff at 330 eV in the searches and then at 540 eV. HSE06, DD-PBE0 and HISS are single points at those structures, at 510 eV. DD-PBE0 has 1/ε∞ = 0.275 of exact exchange, by the film's calculated ε∞, and HISS is a double range-separated hybrid. An even number of electrons was relaxed without spin, and then tested for a lower magnetic state in r²SCAN, but in the hybrids only at saddles with a narrow gap. \"HSE06, relaxed\" is no single point, but has each structure converged again in HSE06. At each charge DFT relaxed starting structures about the site, and for a full shell that stayed there a learned potential proposed more. The lowest form at the site was taken, which needn't be the lowest in the cell. Where hops were searched, it then settled, step by step, into any lower minimum that it reaches with its electrons kept, either over less than 0.2 eV or, if that minimum is no hop away, by a way no higher than its lowest hop. Values are for the settled form unless they say otherwise. H was searched throughout one sphere, of radius 3.5 Å about an O, so its forms lie at different places. At +1 it's a hydroxyl. At −1 it was searched as H⁻ on metal, and separately as a hydroxyl beside two electrons that metals trap within 4.2 Å of the H, and a level takes the lower of those in each method unless it says otherwise. That second search mostly began by drawing two metals together as the O between them made way, or by making room for a lone pair on any Sn, Sb or Ge. It had no learned potential, hops or settling, so how fast its form arises is unknown, and charge 0 wasn't started from it. A formation energy has the Fermi level at the conduction edge, counts O from ½O₂ and H from ½H₂ at rest, and has Kumagai and Oba's correction for a charge's images. A level (q/q′) is the Fermi level at which those charges tie. Levels are counted from the same method's conduction edge in the perfect cell, with its atoms at rest, so a negative one is in the gap and a positive one in the band. That edge is at Γ, from a 2×2×2 mesh. Electrons that spread over more than a quarter of the atoms are the band's, and give no value. Atoms' shares and charges, lengths and harmonic wavenumbers are r²SCAN's. A free energy adds the ideal gas and three modes for each atom that comes or goes, and no other change in the film's vibrations or edges. To see whether the glass itself had relaxed, each full shell's form was undone, with any missing O put back in the best of up to 25 holes. A form one hop away wasn't, and may include such a gain. It's the end of one of the lowest few hops, and others may end lower. A metal counts as bonded to O and to H within 2.35 and 2.2 Å for Ga, 2.6 and 2.35 Å for Sn and 2.5 and 2.25 Å for Zn. A bond to O is broken or made if it passes that by 0.15 Å on both sides. Coordinates are in Å from the O, the vacant site, the H or the middle of two H.", "film's_making": "The film is modelled by 6 cubic and periodic cells of 165 atoms, with no surface and no hydrogen of their own. They're fully oxidised (Ga at +3, Sn at +4, Zn at +2), so no cation dopes them, and they have no carriers. A learned potential cooled each from a melt, at 30 K/ps from 1,900 to 700 K, at no pressure. Its cations began mixed at random, and cells so small can't show whether they would separate. r²SCAN relaxed the cells to zero pressure, though a cube keeps a shear stress, mostly of 1 to 2 GPa, and aged them: it put a vacancy (neutral, and +2) or a proton at each O, or a hydride beside each metal atom, relaxed, undid that and relaxed again, and kept forms that were over 0.04 eV lower with no O–O or metal–metal bond. A wider search can still find lower ones. A sputtered or ALD film isn't made so, and its structure may differ.", "known_errors": "A random sample of defects was repeated, across some tens of amorphous oxides of In or Sn with various other cations. At the same structures, 34 r²SCAN levels differed in VASP by 0.03 eV, and 70 formation energies by 0.05 (root mean squares; 2 and 4% of the gap). From each method's conduction edge, 136 levels lay on average 0.53 eV higher in r²SCAN than in the RPA with G₀W₀'s edge, and 0.38 higher in HSE06 (20 and 14% of G₀W₀'s gap). DD-PBE0's and HISS's differed from the RPA's by 2 and 4% of it (root mean squares), though their gaps are 19 and 23% wider. None of those was a one-electron level, or that of a hydroxyl's own search. At 16 sites in ten oxides with other cations than In, Ga and Zn, about 50% more starts were added to r²SCAN's search for a hydroxyl at −1. Fourteen kept their energy within 0.05 eV. One came out 0.09 eV higher, and one 0.74 lower, which lowers its level by about a third of r²SCAN's gap. The following tests are of the same methods in amorphous In–Ga–Zn oxides. At 34 sites r²SCAN's search was repeated with twice the effort and another seed. Of their 60 forms, 49 kept their energy within 0.05 eV. Seven came out lower, by up to 0.4 eV (about 30% of r²SCAN's gap), and four higher, by up to 0.75. Forms in five compositions were relaxed again in cells eight times as large, in r²SCAN at the lower cutoff and with no new search. Some bare vacancies then gave their electrons to the band, and fell by 0.4 to 1.5 eV (30% of r²SCAN's gap or more), so the small cell can hold forms that a film wouldn't. They were all three neutral ones whose filled level lay within 0.3 eV of the conduction edge, three of 13 from there to 0.7, and seven of nine at +1 within 0.6, but none of 13 deeper forms. With electrons kept at the defect, 39 levels moved by 0.05 eV (root mean square; 4% of that gap), and 81 formation energies by 0.06, but 20 others, in which more than five atoms move over 0.5 Å, by 0.18 (15%). Those tests were made before the hydroxyl was searched at −1. With about twice the starts its energy stayed within 0.05 eV at 17 of 24 sites, fell at six, by up to 0.3 eV (about 25% of r²SCAN's gap), and rose at one, by 0.4. A site then also starts from the whole cell's other minima, which lowered about one in eight, by a median of 0.3 eV and up to 1.2. Others may be missed by as much. In cells eight times as large, 20 forms with two electrons trapped beside one H were relaxed again too. Five of the nine whose filled level lay over r²SCAN's conduction edge or within 0.3 eV of it gave them to the band, but none of 11 deeper ones. With their electrons kept, their levels moved by 0.05 eV (root mean square; 3% of r²SCAN's gap). With the hydroxyl, 13 r²SCAN levels differed in VASP by 0.02 eV (2% of the gap), and 11 lay on average 0.57 eV over the RPA's, HSE06's 0.36 over, DD-PBE0's 0.04 under and HISS's 0.06 over (19, 12, 1 and 2% of G₀W₀'s gap). The correction for images puts its whole charge at the H, which by a model of two point charges lowers its level by about 0.02 eV.", "lab_check": "Nothing that this method gives for defects in this film has been checked against measurements. Against six measured amorphous oxides with Sn or Mg, HSE06's gaps were on average 31% too narrow, and HISS's and DD-PBE0's 12 and 15% off (root mean squares). What follows is of the same method in oxides of In, Ga and Zn alone. We found no measured thermodynamic level or formation energy of this defect in an amorphous film, so those and their trends with composition are unchecked. r²SCAN and HSE06 make H a shallow donor in crystalline ZnO, In₂O₃ and β-Ga₂O₃, as H or muonium is observed to be, while DD-PBE0 and HISS put its (+1/−1) level 0.3 eV under β-Ga₂O₃'s conduction edge. In dense amorphous InGaZnO₄ each method makes the lowest H⁺ stabler than the lowest H⁻ up to the conduction edge, in all eight cells, and in HSE06 no neutral atom was stable at any of 58 sites, as measured carriers and muons imply. A hydroxyl beside two trapped electrons, which was searched after that check, is stabler than the cell's lowest H⁺ at the edge in one of them in DD-PBE0 and HISS, and in none in r²SCAN or HSE06. With no bar set, H⁻'s filled level there (at the 50 or so sites where it stood out from the valence band) was on average 27% shallower in HSE06 than a measured state that grows with H but may be OH's, and 3 to 6% deeper in HISS and DD-PBE0. Five of hydrogen's harmonic wavenumbers in crystalline ZnO and In₂O₃ were 5.3% from measured ones in r²SCAN (root mean square, with the stretches' anharmonicity taken out), which just misses our bar of 5%. HSE06's gap of amorphous InGaZnO₄ is 21% under measured ones, and DD-PBE0's and HISS's are 8 to 9% over.", "cell": {"atoms": "Ga10 Sn20 Zn40 O95", "side_Å": 12.68, "film's_density_g/cm³": 5.86}, "site": "cell 1, site 114, an O that was chosen at random, apart from its cell's others", "cell's_gap_eV": {"r²SCAN": 1.18, "HSE06": 2.3, "DD-PBE0": 3.24, "HISS": 3.2, "HSE06, relaxed": 2.36}, "calculated_static_permittivity_in_the_correction": 13.1, "charges": [{"charge": "+1", "starting_structures": "62, of which 12 went to another place or bonding", "hydrogen_is": "a hydroxyl", "hydrogen": [{"nearest_O_Å": 0.987, "next_O_Å": 1.87, "between_those_O_Å": 2.79, "nearest_O's_metals": "Zn at 2.11 Å (5 O), Sn at 2.12 Å (6 O), Sn at 2.27 Å (6 O)", "Bader_charge_e": 0.62}], "from_the_chosen_site_Å": 2.8, "film's_change": {"furthest_move": "Zn by 0.33 Å"}, "atoms_within_3.5_Å_xyz": "H 0.00 0.00 0.00; O -0.46 0.45 -0.75; O 1.50 -0.58 0.94; Sn 0.43 2.37 -0.55; O 0.21 2.07 1.46; O -1.21 -2.21 -0.41; Sn -0.94 -1.25 -2.17; Zn 1.42 -2.29 -0.19; Zn -2.01 -1.40 1.21; Zn -2.45 1.16 -0.62; O 2.25 1.41 -0.98; O -0.71 -0.96 2.67; O 0.93 -1.97 -1.99; Ga 2.91 0.51 0.52; O -2.76 0.62 1.28; Zn -1.48 1.68 2.48; Sn 1.22 -1.46 2.77; O -1.54 3.04 -0.17", "H's_wavenumbers_cm⁻¹": [3332, 1145, 808], "formation_energy_eV": {"r²SCAN": -0.95, "HSE06": -0.75, "DD-PBE0": -0.36, "HISS": -0.41, "HSE06, relaxed": -0.71}, "of_which_the_images'_correction_in_r²SCAN_eV": 0.11, "to_add_for_a_free_energy_eV": {"for its H, against 0.05 bar of H₂": {"100 °C": 0.44}}}, {"charge": "0", "searched_without": "any start from the hydroxyl beside trapped electrons, which with one electron may be a form too, and the lowest", "starting_structures": "2, of which 1 trapped their charge elsewhere in the film and 1 gave electrons to the conduction band", "no_form": "r²SCAN found none here, and the hybrids weren't tried."}, {"charge": "−1", "searched_as": "H⁻ on metal", "starting_structures": "45, of which 9 went to another place or bonding and 16 gave electrons to the conduction band", "hydrogen_is": "H on metal", "hydrogen": [{"nearest_O_Å": 2.219, "its_metals": "Sn at 1.73 Å (5 O), Sn at 2.27 Å (5 O)", "Bader_charge_e": -0.4}], "from_the_chosen_site_Å": 3.36, "film's_change": {"furthest_move": "O by 1.59 Å", "move_over_0.5_Å": "2 O and 1 Zn", "bonds_broken": "1 Sn–O and 2 Zn–O", "bonds_made": "1 Sn–O and 3 Zn–O"}, "atoms_within_3.5_Å_xyz": "H 0.00 0.00 0.00; Sn -1.22 1.23 0.04; O 0.41 -2.18 0.11; Sn 1.30 -1.22 -1.40; O -0.78 -1.23 -2.04; Zn 1.24 -1.37 1.74; O 0.13 2.35 1.03; O -0.55 1.90 -2.01; O 2.32 0.25 1.64; O -2.71 0.59 -1.25; O -2.20 1.06 1.86; Sn -1.54 -2.62 -0.85; O -2.54 -1.84 0.61; O 2.36 2.12 -0.63; O 1.82 0.13 -2.74; O 0.20 -0.65 3.26; Zn 1.42 1.97 -2.32; O 3.19 -1.15 -0.61; Sn -1.67 0.33 -3.04", "H's_wavenumbers_cm⁻¹": [1841, 781, 479], "formation_energy_eV": {"r²SCAN": 1.24, "HSE06": 1.02, "DD-PBE0": 0.58, "HISS": 0.53, "HSE06, relaxed": 0.96}, "of_which_the_images'_correction_in_r²SCAN_eV": 0.08, "a_lower_form_one_hop_away": {"hop": "from H on metal to a hydroxyl", "barrier_in_r²SCAN_eV": 0.5, "formation_energy_eV": {"r²SCAN": 1.13, "HSE06": 1.02, "DD-PBE0": 0.66, "HISS": 0.98, "HSE06, relaxed": 0.96}}, "to_add_for_a_free_energy_eV": {"for its H, against 0.05 bar of H₂": {"100 °C": 0.3}}}, {"charge": "−1", "searched_as": "a hydroxyl beside two trapped electrons", "starting_structures": "113, of which 62 gave electrons to the conduction band, 11 went to another place or bonding and 4 trapped their charge elsewhere in the film", "hydrogen_is": "a hydroxyl", "hydrogen": [{"nearest_O_Å": 0.999, "next_O_Å": 1.62, "between_those_O_Å": 2.59, "nearest_O's_metals": "Zn at 2.08 Å (4 O), Zn at 2.12 Å (5 O), Sn at 2.16 Å (6 O)", "Bader_charge_e": 0.62}], "trapped_electrons": {"of_the_highest_filled_level": "Sn with 4 O has 22% (and gains 0.91 e), Zn with 3 O has 12% (and gains 0.21 e)", "closest_of_those_metals": "Sn–Zn at 2.57 Å, against 3.06 in the perfect film"}, "from_the_chosen_site_Å": 2.95, "film's_change": {"furthest_move": "O by 1.74 Å", "move_over_0.5_Å": "1 O and 1 Zn", "bonds_broken": "1 Sn–O and 4 Zn–O", "bonds_made": "1 Ga–O"}, "atoms_within_3.5_Å_xyz": "H 0.00 0.00 0.00; O 0.72 -0.56 0.41; O -1.20 1.06 -0.23; Zn 0.00 0.04 2.31; O 0.95 1.02 -1.88; Zn -0.40 -2.31 0.45; O -1.29 -1.74 -1.20; Sn 2.31 -0.17 -1.00; Ga 0.07 2.38 -0.90; Sn -2.58 -0.08 -1.17; O 0.35 2.75 1.01; O -1.22 -1.71 2.13; Zn -2.32 1.87 1.12; O 3.06 1.33 0.10; O -1.73 0.87 2.73; O 1.83 -2.10 -1.86; O 1.78 -0.41 2.89", "H's_wavenumbers_cm⁻¹": [3027, 1225, 974], "trapped_electrons'_Kohn–Sham_level_eV": {"r²SCAN": -0.68, "HSE06": -1.45, "DD-PBE0": -2.32, "HISS": -2.11, "HSE06, relaxed": -1.47}, "formation_energy_eV": {"r²SCAN": 0.09, "HSE06": -0.16, "DD-PBE0": -0.56, "HISS": -0.51, "HSE06, relaxed": -0.2}, "of_which_the_images'_correction_in_r²SCAN_eV": 0.07, "to_add_for_a_free_energy_eV": {"for its H, against 0.05 bar of H₂": {"100 °C": 0.44}}, "relaxed_at_+1,_in_r²SCAN_at_the_lower_cutoff": {"over_the_form_given_at_+1_eV": 1.15, "film's_furthest_atom_from_its_first_place_Å": 1.41}}], "level_(+1/−1)_from_the_conduction_edge_eV": {"r²SCAN": 0.52, "HSE06": 0.3, "DD-PBE0": -0.1, "HISS": -0.05, "HSE06, relaxed": 0.26}, "that_level_with_each_form_at_−1_eV": {"searched as H⁻ on metal": {"r²SCAN": 1.1, "HSE06": 0.88, "DD-PBE0": 0.47, "HISS": 0.47, "HSE06, relaxed": 0.83}, "searched as a hydroxyl beside two trapped electrons": {"r²SCAN": 0.52, "HSE06": 0.3, "DD-PBE0": -0.1, "HISS": -0.05, "HSE06, relaxed": 0.26}}, "that_level_with_the_lower_forms_one_hop_away_eV": {"r²SCAN": 0.52, "HSE06": 0.3, "DD-PBE0": -0.1, "HISS": -0.05, "HSE06, relaxed": 0.26}, "stable_charge_at_the_conduction_edge,_before_any_hop": {"r²SCAN": "+1", "HSE06": "+1", "DD-PBE0": "−1", "HISS": "−1", "HSE06, relaxed": "+1"}, "those_methods_agree_on_it": false, "notes": ["In the first form at −1, the film doesn't go back once the defect is undone, but in r²SCAN stays 0.88 eV over where it began.", "In the second form at −1, the film doesn't go back once the defect is undone, but in r²SCAN stays 1.06 eV over where it began."], "note_on_the_runs": "A run of rough relaxations has up to four, with the time of all and the steps of the longest.", "run_times": ["rough r²SCAN relaxations of a search, in our DFT code, 64 runs (165 to 166 atoms): 75 to 2,377 s each on 4 vCPUs (AMD EPYC, AMD EPYC 9755, Intel Xeon).", "relaxations with a learned potential, and not DFT, 2 runs (166 atoms): 5 to 6 s each on one shared H100.", "r²SCAN relaxation and single point, in our DFT code, 6 runs (165 to 166 atoms): 173 to 280 s each on 8 vCPUs (AMD EPYC, Intel Xeon, Intel Xeon 6975P-C).", "single points in HSE06, DD-PBE0, HISS, with the search for lower states, in our DFT code, 3 runs (166 atoms): 43 to 55 s each on one H100.", "HSE06 relaxation and single point, in our DFT code, 4 runs (165 to 166 atoms): 23 to 31 s each on one H100.", "r²SCAN force constants by finite differences, in our DFT code, 3 runs (166 atoms): 258 to 498 s each on 8 vCPUs (AMD EPYC, Intel Xeon).", "the molecule H₂ in each method, in our DFT code (2 atoms): 149 s on 8 vCPUs (AMD EPYC).", "single points in HSE06, DD-PBE0, HISS, with the search for lower states, in our DFT code (165 atoms): 678 s on 16 vCPUs (AMD EPYC).", "single points in r²SCAN, HSE06, DD-PBE0, HISS, with the search for lower states, in our DFT code (165 atoms): 149 s on one H100.", "single points in HSE06, with the search for lower states, in our DFT code (165 atoms): 39 s on one H100."]}